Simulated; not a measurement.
{"formula": "C3H2F3N", "space_group": "P2_12_12_1", "property": "orbital make-up of the electronic states", "method": {"name": "r²SCAN+rVV10, with Löwdin's projections of the states", "program": "our DFT code", "known_error": "In our tests on 61 crystals, our DFT code and VASP agreed within 0.05 eV on a centre and 1 point on a share nine times in ten, but another choice of orbitals often changes a share by 10 to 60% of itself, and typically moves a centre by 0.1 eV, or by 0.3 for an early metal's d and 0.7 for a metal's p."}, "notes": ["Our DFT code projects the states on free atoms' orbitals, made orthogonal by Löwdin's method, and our own script averages over energy, so counts and shares are approximate.", "A shell's centre is the mean energy of the middle 80% of its filled states, over all its element's atoms, and its marks are the means around their 10% and 90% points. Its count includes its share of the bonds, so a formally empty shell has one too.", "What a shell has below the lowest energy that is counted, as in the 2s bands of N, O and F, is left out, so its count can be short.", "Energies are from the valence-band top, and states are counted down to −12 eV. A shell may have gaps between its marks, so its centre is a mean and needn't be a level. Weight in a distant band can pull a mark far out, and the centre too.", "The shares of the highest filled and the lowest empty state are means over any states that are degenerate with them. Those within 0.3 eV can differ, since a flatter band nearby can outweigh that state.", "The remaining notes are on the crystal's structure and ground state.", "In a crystal of molecules, the gap in r²SCAN+rVV10 was typically 35 to 45% narrower than by G₀W₀ in our tests."], "structure": {"cell": {"a": 5.443, "b": 8.324, "c": 9.097}, "sites": [["C", "4a", 0.1385, 0.2112, 0.2404], ["C", "4a", 0.1948, 0.6551, 0.6866], ["C", "4a", 0.2265, 0.8883, 0.9959], ["H", "4a", 0.0482, 0.7583, 0.252], ["H", "4a", 0.1453, 0.1125, 0.1609], ["N", "4a", 0.214, 0.1561, 0.3798], ["F", "4a", 0.0396, 0.2035, 0.8255], ["F", "4a", 0.1976, 0.5272, 0.7762], ["F", "4a", 0.2301, 0.3933, 0.0535]], "relaxed_in": "r²SCAN+rVV10", "starting_structure": "a measured one from the Crystallography Open Database"}, "values": {"filled_shells": {"C 2p": {"electrons_per_atom": 2.2, "centre_eV": -3.88, "lower_mark_eV": -7.9, "upper_mark_eV": -0.2}, "H 1s": {"electrons_per_atom": 0.6, "centre_eV": -4.21, "lower_mark_eV": -6.8, "upper_mark_eV": -0.9}, "N 2p": {"electrons_per_atom": 3.4, "centre_eV": -2.9, "lower_mark_eV": -8.5, "upper_mark_eV": -0.8}, "F 2p": {"electrons_per_atom": 5.3, "centre_eV": -4.25, "lower_mark_eV": -8.3, "upper_mark_eV": -2.4}}, "shares_within_0.3_eV_of_the_valence_band_top_percent": {"C 2p": 48, "N 2p": 4, "F 2p": 2, "H 1s": 1, "the rest": 44}, "shares_within_0.3_eV_of_the_conduction_band_bottom_percent": {"C 2p": 62, "N 2p": 22, "H 1s": 8, "F 2p": 1, "the rest": 8}, "shares_of_the_highest_filled_state_percent": {"C 2p": 50, "N 2p": 4, "F 2p": 2, "H 1s": 1, "the rest": 43}, "shares_of_the_lowest_empty_state_percent": {"C 2p": 62, "N 2p": 21, "H 1s": 8, "F 2p": 1, "the rest": 8}}, "ground_state": {"method": "r²SCAN+rVV10", "program": "our DFT code", "energy_above_hull_meV_per_atom": 383, "magnetic_order": "none"}, "notes_on_the_results": {"notes": ["The rest of the states lies in shells that aren't named, such as most elements' outer s, or in no orbital, as between the atoms. At the valence-band top it is so large that the named shells are a poor description.", "The remaining notes are on the crystal's structure and ground state.", "Its volume ends 9% smaller than in the measured structure from which it began. The calculation leaves out thermal and zero-point expansion."]}, "run_times": {"this_property": ["Our DFT code, r²SCAN+rVV10 single point with density of states (36 atoms, 45 k-points, 420-point k-mesh for the density of states): 80 s on 16 vCPUs (AMD EPYC)."]}}